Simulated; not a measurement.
{"formula": "CsRbHfBr6", "space_group": "P-31c", "property": "Bader charges", "method": {"name": "r²SCAN+rVV10, with Bader's analysis of the density", "program": "our DFT code", "known_error": "In our tests on over 100 crystals, our DFT code's and VASP's mean charges of an element differed by 0.01 e in the median, and by about 0.3 e at most, in perchlorates, where our DFT code's match a calculation with all the electrons."}, "notes": ["A Bader charge is not an oxidation state: in a salt it's usually smaller, and in an alloy it also counts how the atoms share the space.", "Our own script averages the atoms' charges, and gives any maximum of the density on a bond between two like atoms of a non-metal or metalloid to those atoms.", "The values leave out spin–orbit coupling.", "The remaining notes are on the crystal's structure and ground state.", "The gap of a halide in r²SCAN+rVV10 is typically 25 to 35% too narrow, by our tests.", "With spin–orbit coupling a gap in r²SCAN+rVV10 is usually too narrow, so it needn't be nearer the real one than the gap without."], "structure": {"cell": {"a": 8.3, "c": 12.338}, "sites": [["Cs", "2b", 0, 0, 0], ["Rb", "2c", "1/3", "2/3", 0.25], ["Hf", "2d", "2/3", "1/3", 0.25], ["Br", "12i", 0.073, 0.4136, 0.6274]], "relaxed_in": "r²SCAN+rVV10", "starting_structure": "a calculated one from the Alexandria database"}, "values": {"mean_charges_e": {"Cs": 0.87, "Rb": 0.87, "Hf": 2.35, "Br": -0.68}, "mean_basin_volumes_Å3": {"Cs": 39.4, "Rb": 30.0, "Hf": 12.5, "Br": 41.9}}, "ground_state": {"method": "r²SCAN+rVV10", "program": "our DFT code", "energy_above_hull_meV_per_atom": 102, "magnetic_order": "none"}, "notes_on_the_results": {"notes": ["The basins leave out 10% of the cell, where the density is under 0.001 electrons per bohr³."]}, "run_times": {"this_property": ["Our DFT code, r²SCAN+rVV10 single point with Bader charges (18 atoms, 75 k-points): 9 s on 16 vCPUs (AMD EPYC)."]}}